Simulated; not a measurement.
{"formula": "Fe2CoPtN", "space_group": "P4/mmm", "property": "magnetocrystalline anisotropy and orbital moments", "method": {"name": "r²SCAN with spin–orbit coupling, in the projected form, by second variation, summed by tetrahedra, without the spins' canting", "program": "dft", "known_error": "On 20 ferromagnetic metals in our tests, given their measured structures and orders, it had the measured easy direction for 16 and the anisotropy constant within a factor of two for 10, but another order can reverse its sign. r²SCAN has no unique form for spins that can tilt. On 60 random magnets with small cells, in the DFT code but with smearing, older PAW data and coarser k-meshes, the spin–orbit part in its multicollinear form, which we trust less, differed from the projected form's by a median of 21%, and had the other sign for 6."}, "notes": ["With so heavy an element, second variation can be a third off a self-consistent result.", "The anisotropy is for 0 K, and includes the dipolar energy. We haven't tested the orbital moments against measurements.", "The remaining notes are on the crystal's structure and ground state.", "r²SCAN can give a metal moments that are too large, or that the real one lacks, and can choose the wrong order."], "structure": {"cell": {"a": 3.873, "c": 3.755}, "sites": [["Fe", "2e", 0, 0.5, 0.5], ["Co", "1a", 0, 0, 0], ["Pt", "1c", 0.5, 0.5, 0], ["N", "1b", 0, 0, 0.5]], "relaxed_in": "r²SCAN", "starting_structure": "a calculated one from the Alexandria database"}, "values": {"anisotropy_constant_MJ_per_m3": -4.3, "anisotropy_energy_meV_per_magnetic_atom": -0.5, "easy_plane_at_right_angles_to": "c", "direction_is_clear_of_the_k_point_error": true, "field_that_turns_it_out_of_the_plane_T": 6.7, "spin_magnetisation_T": 1.6, "orbital_moments_μB": {"spins along c": {"Fe": 0.061, "Co": 0.045, "Pt": 0.119, "N": 0.004}, "spins along a": {"Fe": 0.065, "Co": 0.057, "Pt": 0.137, "N": 0.003}}}, "ground_state": {"method": "r²SCAN", "program": "dft", "energy_above_hull_meV_per_atom": 22, "magnetic_order": "ferromagnetic"}, "notes_on_the_results": {"notes": ["Spin–orbit coupling is added to the collinear state by second variation. In r²SCAN the spin moments within atomic spheres are Fe 2.77, Co 1.51, Pt 0.43, N 0.05 μB. The magnetic atoms are taken to be those of Fe and Co.", "The spins lie in the plane at right angles to c. Along c they cost 0.50 meV per magnetic atom more, so K = −4.30 MJ/m³, to within about 0.19 from the k-points and how they are summed.", "In meV per magnetic atom, the energy along a less that along c is made of −0.47 from spin–orbit coupling in second variation with smearing, −0.02 from removing the smearing and −0.02 from the dipolar fields between the atoms (without a sample's shape). Half the change in each element's spin–orbit energy is Fe −0.13, Co −0.17, Pt −0.19, N +0.00. That splits what two elements cause together equally between them, and would add up to the first part if second order were exact.", "Orbital moments are means over a site's atoms, projected on orthogonalised (Löwdin) atomic orbitals, in second variation, and positive where parallel to the atom's spin.", "As a magnet it has no easy axis, and so no magnetic hardness.", "The dipolar part is summed over the spin density of the run without spin–orbit coupling. It leaves out each atom's field on itself, taking an atom to be all the points that lie nearest to it. With touching spheres as the atoms, it would be −0.01 meV per magnetic atom, in place of −0.02.", "In its projected form, r²SCAN sees the spin density only along the direction that is being tested, so a tilt of the spins away from that direction has no exchange field. Symmetry lets the spins cant when they lie along some of these directions. The projected form leaves out the energy of that canting, which can exceed the whole anisotropy, and reverse its sign.", "The finest k-mesh has 5,488 points. The directions' energies are summed on it by tetrahedra, which have no smearing but converge more slowly with the k-mesh. The density, the spin and orbital moments and the elements' shares have a Gaussian smearing of 0.1 eV. The PAW data and the cutoff, of 627 eV, are the defaults of the DFT code."]}, "run_times": {"this_property": ["r²SCAN single point (5 atoms, 686 k-points, spin-polarised): 18 s on 4 vCPUs (Intel Xeon).", "NumPy and SciPy, dipolar sum over the spin density: 3 s on 4 vCPUs (Intel Xeon).", "r²SCAN single point with force-theorem magnetic anisotropy, continued from the converged state (5 atoms, 686 k-points, 5,488-point k-mesh for the non-self-consistent bands, spin-polarised): 2.1 min on 4 vCPUs (Intel Xeon).", "Together these used 9.8 vCPU-minutes."]}}